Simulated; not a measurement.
{"formula": "NiRh5Ga4", "space_group": "P4/mmm", "property": "Bader charges", "method": {"name": "r²SCAN, with Bader's analysis of the density", "program": "our DFT code", "known_error": "In our tests on over 100 crystals, our DFT code's and VASP's mean charges of an element differed by 0.01 e in the median, and by about 0.3 e at most, in perchlorates, where our DFT code's match a calculation with all the electrons."}, "notes": ["Sites are numbered by element in the order of the structure's list, and are given only where an element's atoms differ by 0.05 e or more.", "A Bader charge is not an oxidation state: in a salt it's usually smaller, and in an alloy it also counts how the atoms share the space.", "Our own script averages the atoms' charges, and gives any maximum of the density on a bond between two like atoms of a non-metal or metalloid to those atoms.", "Electrons between the atoms, as in an electride, count as an atom's unless the density has a maximum there.", "The remaining notes are on the crystal's structure and ground state.", "r²SCAN can give a metal moments that are too large, or that the real one lacks, and can choose the wrong order."], "caution": "The crystal's structure or ground state is in some doubt; see the notes after the results.", "structure": {"cell": {"a": 2.997, "c": 14.822}, "sites": [["Ni", "1a", 0, 0, 0], ["Rh", "1d", 0.5, 0.5, 0.5], ["Rh", "2h", 0.5, 0.5, 0.0981], ["Rh", "2h", 0.5, 0.5, 0.2992], ["Ga", "2g", 0, 0, 0.1928], ["Ga", "2g", 0, 0, 0.3979]], "relaxed_in": "r²SCAN", "starting_structure": "a calculated one from the Alexandria database"}, "values": {"mean_charges_e": {"Ni": 0.27, "Rh": -0.6, "Ga": 0.68}, "charges_of_unlike_sites_e": {"Rh1": -0.67, "Rh2": -0.5, "Rh3": -0.66}, "mean_basin_volumes_Å3": {"Ni": 10.4, "Rh": 16.0, "Ga": 10.7}}, "ground_state": {"method": "r²SCAN", "program": "our DFT code", "energy_above_hull_meV_per_atom": 38, "magnetic_order": "ferromagnetic", "kind_of_order_is_decided_in_this_method": false}, "notes_on_the_results": {"notes": ["The remaining notes are on the crystal's structure and ground state.", "The magnetic order is undecided, since the lowest states are too close to rank with confidence."]}, "run_times": {"this_property": ["Our DFT code, r²SCAN single point with Bader charges (10 atoms, 784 k-points, spin-polarised): 41 s on 16 vCPUs (AMD EPYC)."]}}